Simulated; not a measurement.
{"formula": "CoTa3(PO4)6", "space_group": "P1", "property": "refractive index and optical absorption", "method": {"name": "r²SCAN+U by independent particles, moved to HSE06's gap, without excitons, local fields, phonons or spin–orbit coupling", "program": "dft", "known_error": "We have no test on magnets, and in our tests on 54 other crystals with direct gaps over 1.2 eV, it missed the refractive index measured below the gap by 3% on average."}, "notes": ["In a magnet one shift for all transitions is crude, and those within an ion's own shell, which colour many such crystals, are missing.", "The onsets share the error of HSE06's gap. In our tests on 44 magnetic insulators of 3d metals, HSE06 missed the measured gap, mostly an edge of absorption, by 0.7 eV on average, and was usually too wide.", "The remaining notes are on the crystal's structure and ground state.", "In our tests on oxides, the gap in r²SCAN with a U missed measured ones by 0.5 eV on average, and was about as often too wide as too narrow.", "r²SCAN+U can choose the wrong magnetic order, or give one to a crystal that really has none.", "With a U, an order of the d orbitals can distort a crystal far more than it really does."], "caution": "The crystal's structure or ground state is in some doubt; see the notes after the results.", "structure": {"cell": {"a": 8.606, "b": 8.613, "c": 8.908, "alpha": 118.64, "beta": 90.25, "gamma": 119.93}, "sites": [["Co", "1a", 0, 0, 0], ["Ta", "1a", 0.2152, 0.4291, 0.6481], ["Ta", "1a", 0.4992, 0.9967, 0.4967], ["Ta", "1a", 0.7146, 0.4271, 0.1423], ["P", "1a", 0.1089, 0.4872, 0.3126], ["P", "1a", 0.318, 0.2056, 0.8225], ["P", "1a", 0.3802, 0.2045, 0.3138], ["P", "1a", 0.6134, 0.9314, 0.8255], ["P", "1a", 0.8241, 0.9309, 0.3134], ["P", "1a", 0.8902, 0.5024, 0.8221], ["O", "1a", 0.0727, 0.5137, 0.796], ["O", "1a", 0.1083, 0.3144, 0.1513], ["O", "1a", 0.1409, 0.4931, 0.4861], ["O", "1a", 0.1565, 0.0464, 0.8449], ["O", "1a", 0.2037, 0.049, 0.1542], ["O", "1a", 0.2692, 0.7078, 0.3518], ["O", "1a", 0.2779, 0.3487, 0.7963], ["O", "1a", 0.3573, 0.3448, 0.4886], ["O", "1a", 0.3613, 0.0872, 0.6525], ["O", "1a", 0.4359, 0.0757, 0.3462], ["O", "1a", 0.4444, 0.7208, 0.7964], ["O", "1a", 0.5019, 0.3633, 0.9838], ["O", "1a", 0.5516, 0.3601, 0.2853], ["O", "1a", 0.5681, 0.9262, 0.6552], ["O", "1a", 0.6173, 0.1176, 0.9862], ["O", "1a", 0.6409, 0.9074, 0.3501], ["O", "1a", 0.7276, 0.2907, 0.6508], ["O", "1a", 0.7956, 0.9502, 0.8515], ["O", "1a", 0.8099, 0.7311, 0.2848], ["O", "1a", 0.8399, 0.9472, 0.1545], ["O", "1a", 0.8623, 0.4772, 0.9823], ["O", "1a", 0.8972, 0.6886, 0.8453], ["O", "1a", 0.9238, 0.4742, 0.2858], ["O", "1a", 0.9901, 0.1282, 0.4882]], "relaxed_in": "r²SCAN+U (U = 2.3 eV on Co)", "starting_structure": "a guess, made by putting other elements into another crystal's structure, and relaxing or resizing it with learned potentials"}, "values": {"refractive_index_at_long_wavelengths": 1.74, "electronic_permittivity": 3.01, "refractive_index_at_589_nm": 1.78, "refractive_index_at_589_nm_by_polarisation": {"at 50° from c": 1.76, "at 43° from b": 1.77, "at 30° from a": 1.8}, "birefringence_at_long_wavelengths": 0.029, "birefringence_at_589_nm": 0.039, "abbe_number": 23, "onset_of_direct_absorption_at_1_per_μm_eV": 3.36, "onset_above_band_gap_eV": 0.02, "onset_of_direct_absorption_at_10_per_μm_eV": 3.93, "direct_absorption_at_589_nm_per_μm": 0, "efficiency_of_an_ideal_solar_cell_0.5_μm_thick_by_direct_absorption_percent": 1.8}, "ground_state": {"method": "r²SCAN+U", "program": "dft", "energy_above_hull_meV_per_atom": 0, "magnetic_order": "ferromagnetic", "kind_of_order_is_decided_in_this_method": false}, "notes_on_the_results": {"notes": ["Every transition is moved up by 1.40 eV, which makes the least direct gap 3.34 eV, as in HSE06. That is also its band gap.", "The transition across r²SCAN+U's least direct gap, at Γ, is weak: its Kane energy 2|p|²/m is 0.03 eV, as a mean over polarisations. That is summed over the 3 transitions within about 0.03 eV of the lowest. The first transition at that point whose mean Kane energy is 1 eV or more lies 2.98 eV higher.", "The polarisations' onsets lie close together: their spread, from where one reaches 1 per μm to where all do, is 0.03 eV.", "Up to 10 eV, the mean ε₂, smoothed by 0.1 eV, has peaks of 0.85 at 3.9 eV and 3.4 at 6.6 eV.", "The remaining notes are on the crystal's structure and ground state.", "The crystal's structure is within 0.1 Å of space group R3.", "The crystal's relaxation began in space group R3 with 34 atoms in the primitive cell, and didn't keep that symmetry.", "The magnetic order is undecided, since the lowest states are too close to rank with confidence. The spins lie 8.6 Å or more apart and hardly couple, so they would be paramagnetic at all but the lowest temperatures."]}, "run_times": {"this_property": ["HSE06 single point with band energies (34 atoms, 3×3×3 k-mesh, bands at 8 k-points, spin-polarised): 3.8 min on 32 vCPUs (Intel Xeon).", "r²SCAN+U single point with independent-particle optics (34 atoms, 108 k-points, 239 bands, k·p interpolation between the k-points, spin-polarised): 4.3 min on 16 vCPUs (AMD EPYC).", "r²SCAN+U single point with independent-particle optics (34 atoms, 108 k-points, 1 k-point for the optics, 69 empty bands, spin-polarised): 5.5 min on 16 vCPUs (AMD EPYC).", "Together these used 4.6 vCPU-hours."]}}